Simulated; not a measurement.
{"formula": "Ca3Ni7C2", "space_group": "R-3m", "property": "orbital make-up of the electronic states", "method": {"name": "r²SCAN, with Löwdin's projections of the states", "program": "our DFT code", "known_error": "In our tests on 61 crystals, our DFT code and VASP agreed within 0.05 eV on a centre and 1 point on a share nine times in ten, but another choice of orbitals often changes a share by 10 to 60% of itself, and typically moves a centre by 0.1 eV, or by 0.3 for an early metal's d and 0.7 for a metal's p."}, "notes": ["Our DFT code projects the states on free atoms' orbitals, made orthogonal by Löwdin's method, and our own script averages over energy, so counts and shares are approximate.", "A shell's centre is the mean energy of the middle 80% of its filled states, over all its element's atoms, and its marks are the means around their 10% and 90% points. Its count includes its share of the bonds, so a formally empty shell has one too.", "Energies are from the Fermi level, and states are counted down to −12 eV, or −17 for C 2p. A shell may have gaps between its marks, so its centre is a mean and needn't be a level. Weight in a distant band can pull a mark far out, and the centre too.", "Densities of states are of both spins, and are converged to about 5%, except beside narrow peaks and in dips. Those at the Fermi level are averaged over about 0.1 eV, so beside a steep edge they take in its tail.", "The rest of the states lies in shells that aren't named, such as most elements' outer s, or in no orbital, as between the atoms. Most metals' empty p shells aren't projected on, so their neighbours' counts and shares take in part of that weight.", "The empty d shell of Ca is projected on for the shares, and not for the counts.", "The d shell of Ca is wide enough to take in part of the neighbours' states, so its weight at the Fermi level can be too high."], "values": {"filled_shells": {"Ni 3d": {"electrons_per_atom": 8.8, "centre_eV": -2.11, "lower_mark_eV": -3.9, "upper_mark_eV": -0.9}, "C 2p": {"electrons_per_atom": 3.6, "centre_eV": -5.51, "lower_mark_eV": -6.9, "upper_mark_eV": -1.7}}, "states_at_the_fermi_level_per_eV_per_atom": 0.31, "mean_states_per_eV_per_atom_in_ranges_from_the_fermi_level": {"−1.5 to 0 eV": 1.09, "−0.3 to 0 eV": 0.49, "0 to 0.3 eV": 0.23, "0 to 1.5 eV": 0.44}, "shares_at_the_fermi_level_percent": {"Ni 3d": 65, "C 2p": 13, "Ca 3d": 8, "the rest": 14}, "states_at_the_fermi_level_per_eV_per_atom_of_its_element": {"Ca 3d": 0.096, "Ni 3d": 0.35, "C 2p": 0.24}}, "structure": {"cell": {"a": 5.116, "c": 20.705}, "sites": [["Ca", "3a", 0, 0, 0], ["Ca", "6c", 0, 0, 0.146], ["Ni", "3b", 0, 0, 0.5], ["Ni", "18h", 0.1637, 0.8363, 0.3943], ["C", "6c", 0, 0, 0.3307]], "relaxed_in": "r²SCAN", "starting_structure": "a calculated one, made by putting other elements into a structure from the Materials Project or the Crystallography Open Database and relaxing it with the learned potential PET-OMat"}, "ground_state": {"method": "r²SCAN", "program": "our DFT code", "energy_above_hull_meV_per_atom": 23, "magnetic_order": "none"}, "notes_on_the_results": {"notes": ["Within 1.5 eV of the Fermi level the density of states, per eV and atom and averaged over about 0.1 eV, is highest (2.12) at the lower end of that range. Within 1.5 eV of the Fermi level it is lowest (0.20) at +0.10 eV."]}, "run_times": {"this_property": ["Our DFT code, r²SCAN single point with density of states, 2 runs (12 atoms, 8×8×8 k-mesh, 15×15×15 k-mesh for the density of states): 30 to 31 s each on 16 vCPUs (AMD EPYC).", "Of these, the runs added for the analysis of the shells (methods run: r²SCAN) used 8.0 vCPU-minutes.", "Of these, the runs added for the analysis of the Fermi level (methods run: r²SCAN) used 8.3 vCPU-minutes.", "A calculation may also rest on runs that weren't added for it."]}}